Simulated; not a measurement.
{"formula": "MnGeO3", "space_group": "R-3", "property": "barrier to an ion's migration", "of": {"ion": "O", "charge": -2, "mechanism": "vacancy", "path": "the easiest"}, "method": {"name": "HSE06 in a supercell, on paths from nudged elastic bands in the learned potential PET-OMat", "program": "The DFT code, with UPET 0.3.1 and ASE 3.30 for the paths", "known_error": "In our tests on 21 barriers of charged defects in insulators, nearly all of them vacancies, HSE06 missed the measured one by 0.16 eV on average and was too low in 17, where r²SCAN missed by 0.13 eV; none of those tests was on a magnet."}, "notes": ["The barrier is the least energy, above the lowest form of one isolated vacancy, at which the hops that were found join into an endless path. The energy to make the vacancy, its binding to other defects, and zero-point motion are left out.", "The potential's own figures come from structures that the learned potential PET-OMat relaxed and DFT didn't. The potential was trained on PBE, and has no notion of charge.", "HSE06 samples the supercell's whole zone with one special k-point.", "The limiting hop is that of DFT's path, and needn't be the one that sets the potential's own barrier.", "Within one search, any second potential only recalculates the energies, with no atom moved, and its figures aren't given here.", "The search follows a limited number of forms and hops, and can miss a lower path.", "Fixed settings of the search for hops, unless a run says otherwise: BFGS relaxes the defect's forms to 0.015 eV/Å or for 150 steps, whichever comes first. Each hop is first relaxed halfway along, in up to 5 of the roomiest ways past the atoms in between. Only hops that may bear on a barrier, and a few more, get a band, by one of those ways. Another way gets one only if its middle lies below that band's top, so a lower way can be missed. A band starts with 5 to 9 images between its ends, and has springs of 1 eV/Å² and the improved tangent. FIRE moves it to 0.3 eV/Å or for 25 steps, and then, with its top image climbing and looser limits for the others, to 0.04 eV/Å or for 80 steps. A band that passes a resting place is split there. A top image that hasn't settled is then moved on its own, by BFGS. A hop is given up if its ends relax to other places, if over 0.12 eV/Å is left on its top image, or if an atom jumps over 2.2 Å between images. In a larger cell BFGS relaxes each form and saddle to 0.01 eV/Å or for 110 steps, with a saddle kept from moving along its unstable mode, or along its band if none is found. It counts as lost there if its fastest atom's distance to one of its 4 nearest neighbours changes by over 0.3 Å. Any band still running 120 minutes into the search is stopped, and so is any relaxation at 180 minutes.", "Fixed settings of the denser bands in PET-OMat: up to 12 hops that still have no saddle, and may decide the easiest path or the barrier that was asked for, get such bands from two starts, and keep the lower. Those have 7 to 35 images between their ends, whatever number the run has set, and springs of 5 eV/Å². FIRE moves them whole for up to 250 steps, and only then do their top images climb, by BFGS. They are given up 220 minutes into the search, and in this potential the search's other two limits on time are 180 minutes longer than usual.", "Fixed settings of DFT's correction of a hop: it takes up to 10 quasi-Newton steps, which start from the potential's force constants and move no atom over 0.2 Å. They end once the next is predicted to change the energy by under 0.02 eV, or 0.06 after the last that is allowed, and that change is added. A saddle whose first forces reach 0.15 eV/Å (rms) is also tested by a step off it, if any step is left. HSE06 takes its own such steps after the semilocal functional's, from that one's geometry and force constants wherever it has settled the cell.", "The remaining notes are on the crystal's structure and ground state.", "The measured crystal that matches it was made under high pressure, and may be only metastable at normal pressure.", "In our tests on oxides of divalent Mn or Ni, the gap in r²SCAN with a U was mostly too narrow, by up to 1.8 eV.", "r²SCAN+U can choose the wrong magnetic order, or give one to a crystal that really has none."], "caution": "Some of these results are doubtful; see the notes after them.", "structure": {"cell": {"a": 5.021, "c": 14.395}, "sites": [["Mn", "6c", 0, 0, 0.1363], ["Ge", "6c", 0, 0, 0.3427], ["O", "18f", 0.0128, 0.3824, 0.9261]], "relaxed_in": "r²SCAN+U (U = 1.7 eV on Mn)", "starting_structure": "a measured one from the Crystallography Open Database"}, "values": {"barrier_eV": 0.71, "path_crosses_the_crystal": "in the ab plane", "hops_calculated_in_DFT": [{"between": "two O sites", "length_Å": 2.47, "saddle_above_the_lowest_form_eV": 0.35}, {"between": "two O sites", "length_Å": 2.64, "direction": "in the ab plane", "saddle_above_the_lowest_form_eV": 0.71}, {"between": "two O sites", "length_Å": 2.82, "direction": "in the ab plane", "saddle_above_the_lowest_form_eV": 1.06}, {"between": "two O sites", "length_Å": 2.84, "saddle_above_the_lowest_form_eV": 1.4}, {"between": "two O sites", "length_Å": 3.13, "saddle_above_the_lowest_form_eV": 2.12}], "neighbours_of_the_moving_ion": {"at_the_limiting_saddle": "1 Ge at 1.76 Å and 2 Mn at 2.02 to 2.10 Å", "nearest_other_atom_there": "O at 2.47 Å", "nearest_Ge_there_had_they_not_moved": "1.72 Å", "nearest_Ge_when_it_is_on_its_lattice_site": "2 at 1.88 to 1.94 Å"}, "by_the_learned_potential_alone": {"barrier_without_size_correction_eV": null, "energies_along_the_limiting_hop_without_size_correction_eV": [0.01, 0.76, 1.9, 1.41, 0.75, 0.27, 0.03], "limiting_hop_bows_by_Å": 0.2}}, "ground_state": {"method": "r²SCAN+U", "program": "dft", "energy_above_hull_meV_per_atom": 0, "magnetic_order": "antiferromagnetic"}, "notes_on_the_results": {"notes": ["The supercell has 80 atoms and repeats every 10.0 Å, with the crystal's lattice held. The vacancy is made by removing O²⁻, against a uniform background charge, so no polaron goes with it. O has covalent bonds here, so a real vacancy may take a lower charge. The lattice is r²SCAN+U's, and HSE06's own could give another barrier. The potential has no notion of charge, so its own energies may be those of another charge.", "The barrier isn't corrected for the strain between the defect and its periodic copies, which is often worth 0.1 eV. The potential's correction, from a cell of 320 atoms (15.1 Å), wasn't applied, since the potential misses HSE06's energy for a form or saddle here by over 0.2 eV. With the larger cell's energies, the potential's own barrier would go from 2.19 to 1.19 eV. No elastic band was run there, and its forms and saddles were only relaxed again, so one of them may have turned into another. By a sum over point charges, the charge's interaction with its copies makes the barrier too high by about 0.6 eV divided by the static permittivity, which wasn't calculated.", "For comparison, r²SCAN+U by the DFT code puts the limiting saddle 0.75 eV above the same form of the vacancy, in the same supercell, where HSE06 has 0.71.", "The supercell's net moment is 0.0 μB with the vacancy at rest, and 0.0 at the saddle. Each was started from one pattern of spins, and other states of the spins or orbitals, which weren't searched, could shift the barrier.", "On the vacancy as r²SCAN+U had relaxed it, HSE06 found forces of 0.15 eV/Å (rms), and took 1 step, which moved atoms by up to 0.04 Å. On the saddle as r²SCAN+U had relaxed it, HSE06 found forces of 0.10 eV/Å (rms), and took 1 step, which moved atoms by up to 0.08 Å.", "Of 11 candidate hops, the potential has a finished band for 8. With no correction for the cell's size, it has the limiting hop's top at 1.90 eV. The lowest hops that this calculation left to the potential are one of 3.27 Å along ⟨1 −1 0⟩, with its top at 3.32 eV; one of 3.24 Å, at 4.38 eV; one of 4.21 Å, at 5.16 eV. Those with no finished band include one of 4.34 Å, whose roughly relaxed middle lies at 5.58 eV.", "The potential's own barrier has no value, since the top of a hop that may decide the barrier changes from 2.19 to 1.19 eV between supercells of 80 and 320 atoms. Taken as they stand, its energies give 2.19 eV in this supercell. PET-OMat learned the oxides and fluorides of Mn with a Hubbard U. PET-OMat takes no spins as input, and learned mostly from parallel ones."]}, "run_times": {"this_property": ["PBEsol+U single point (10 atoms, 25 k-points, spin-polarised): 3 s on 4 vCPUs (AMD EPYC).", "HSE06 single point, 15 runs (spin-polarised): from 23 s (10 atoms, 4×4×4 k-mesh) to 1.9 min (79 atoms, 1 k-point, charged cell) on 16 vCPUs (AMD EPYC), summing to 21 min.", "r²SCAN+U single point, 46 runs (spin-polarised): from 22 s to 59 s (both of those: 79 atoms, 1 k-point, charged cell) on 4 vCPUs (AMD EPYC), summing to 28 min.", "The learned potential PET-OMat, relaxations and nudged elastic bands for a vacancy's hops, then single points of the smaller cell in MACE-MPA-0 (79 atoms, at least 8 paths, minima and saddles relaxed again with 319 atoms): 27 min on 16 vCPUs (AMD EPYC).", "The learned potential PET-OMat, finite-difference Hessian to precondition DFT's steps, 6 runs (79 atoms): 47 to 68 s each on 4 vCPUs (AMD EPYC), summing to 5.8 min.", "Together these used 15 vCPU-hours."]}}